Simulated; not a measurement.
{"formula": "PdAg4Sn", "space_group": "C2/m", "property": "relaxed structure and formation energy", "method": {"name": "r²SCAN", "program": "dft", "known_error": "On alloys and other crystals with few anions or none in our tests, it missed measured formation enthalpies by 0.05 eV per atom and volumes by 1.5% on average. Its competing phases and elements may have used any of our builds. Put on one zero, their energies agreed within 0.13 meV per atom in nine of ten, but about one magnetic run in fifty ended in another state."}, "notes": ["A learned potential took the relaxation's first steps, and DFT finished it. No distortion of lower symmetry was looked for, except any that an order of spins or orbitals brings, so the crystal may be unstable against one.", "The values with spin–orbit coupling rest on a further run, with no atom moved. All the others leave it out.", "The hull is built from a list of measured and predicted phases of these elements, in the same method. Most of those were relaxed by a learned potential and then loosely by DFT, which in a few left the potential's cell as it was.", "In our tests the cohesive energies of 22 transition metals missed by 0.4 eV per atom on average, and a compound carries its elements' errors in proportion.", "The states at the Fermi level are averaged over about 0.1 eV.", "A label such as Ag1 counts that element's sites, in the structure's order.", "The formation energy is relative to fcc Pd (ferromagnetic in r²SCAN, unlike the real metal; the moments lower that metal by about 10 meV per Pd atom), fcc Ag and grey Sn.", "Our list of phases has no other structure of this formula, so none was compared.", "r²SCAN puts grey tin, the reference for Sn, about 0.1 eV per atom too far below white tin, the metal (against the real difference in Mehl et al., arXiv:2010.07168). So a metal's formation energy can be about 0.1 eV too high for each Sn atom, as our fit to measured intermetallics also finds, with a wide scatter. That changes its energy above the hull only where elemental Sn is a competing phase."], "values": {"formation_energy_eV_per_atom": -0.069, "energy_above_hull_meV_per_atom": 98, "cohesive_energy_eV_per_atom": 3.21, "band_gap_eV": 0.0, "states_at_fermi_level_per_eV_per_atom": 0.32, "unenhanced_sommerfeld_coefficient_mJ_per_K2_per_mol_of_atoms": 0.75, "density_g_per_cm3": 10.28, "volume_Å3_per_atom": 17.67, "magnetic_order": "none", "formation_energy_with_spin_orbit_eV_per_atom": -0.067, "band_gap_with_spin_orbit_eV": 0.0, "states_at_fermi_level_with_spin_orbit_per_eV_per_atom": 0.32, "dimensions_of_bonding": 3, "is_polar": false, "nearest_neighbours_Å": {"Ag–Ag": 2.75, "Pd–Sn": 2.8}, "neighbours": {"Pd": "2 Sn at 2.80 Å and 10 Ag (2 at 2.88, 4 at 2.93 and 4 at 2.99 Å) [cuboctahedron]", "Ag1": "7 Ag at 2.75 to 2.97 Å, 3 Pd (1 at 2.88 and 2 at 2.99 Å) and 2 Sn at 2.97 Å [cuboctahedron]", "Ag2": "7 Ag at 2.75 to 2.99 Å, 3 Sn (1 at 2.92 and 2 at 2.99 Å) and 2 Pd at 2.93 Å [cuboctahedron]", "Sn": "2 Pd at 2.80 Å and 10 Ag (2 at 2.92, 4 at 2.97 and 4 at 2.99 Å) [cuboctahedron]"}, "lowest_mixture_of_other_formulas": [{"formula": "Ag", "share_of_atoms": 0.667}, {"formula": "PdSn", "space_group": "Pnma", "share_of_atoms": 0.333, "formation_energy_eV_per_atom": -0.503, "structure_is_from": "the Materials Project"}], "energy_above_that_mixture_meV_per_atom": 98}, "structure": {"cell": {"a": 9.213, "b": 4.352, "c": 5.599, "beta": 109.16}, "sites": [["Pd", "2a", 0, 0, 0], ["Ag", "4i", 0.3305, 0, 0.1625], ["Ag", "4i", 0.3351, 0, 0.6733], ["Sn", "2c", 0, 0, 0.5]], "relaxed_in": "r²SCAN", "before_relaxation": {"source": "a calculated one from the Alexandria database", "space_group": "C2/m", "cell": {"a": 9.51, "b": 4.265, "c": 5.721, "beta": 109.65}, "sites": [["Pd", "2a", 0, 0, 0], ["Ag", "4i", 0.3304, 0, 0.1619], ["Ag", "4i", 0.3341, 0, 0.6729], ["Sn", "2c", 0, 0, 0.5]]}}, "notes_on_the_results": {"notes": ["No lower state came from starting with parallel or opposed spins."]}, "run_times": {"relaxation_and_ground_state": ["The learned potential PET-MAD, first guess at the structure, which DFT may not use (6 atoms): 15 s on 4 vCPUs (AMD EPYC).", "r²SCAN single point, 9 runs (6 atoms): from 6 s (300 k-points, light settings) to 44 s (972 k-points) on 4 vCPUs, summing to 2.2 min.", "r²SCAN single point, 4 runs (12 atoms, spin-polarised, light settings): from 9 s (150 k-points) to 16 s (160 k-points) on 16 vCPUs (AMD EPYC), summing to 49 s.", "r²SCAN relaxation, 2 runs (6 atoms): 10 s (400 k-points, 5 steps) and 18 s (972 k-points, 4 steps) on 16 vCPUs (AMD EPYC).", "r²SCAN single point with band energies (6 atoms, 480 k-points, bands at 516 k-points): 12 s on 16 vCPUs (AMD EPYC).", "r²SCAN single point with density of states (6 atoms, 245 k-points, 1,960-point k-mesh for the density of states): 8 s on 16 vCPUs (AMD EPYC).", "r²SCAN+SOC single point with density of states (6 atoms, 245 k-points, 1,960-point k-mesh for the density of states): 35 s on 16 vCPUs (AMD EPYC).", "Together these used 45 vCPU-minutes."]}}